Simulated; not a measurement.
{"formula": "Ba2GaTiTe5", "space_group": "Cmc2_1", "property": "band gap", "method": {"name": "HSE06, without phonons or spin–orbit coupling, but for the values that name the coupling", "program": "dft", "known_error": "In our tests on 44 magnetic insulators of 3d metals, HSE06 missed the measured gap, mostly an edge of absorption, by 0.7 eV on average, and was usually too wide."}, "notes": ["Whether the gap is direct is judged in the zone of the magnetic cell, which is twice as large as the crystal's primitive cell and folds its bands.", "HSE06 can hold up moments and open a false gap in a compound that is really a metal, as many with one d electron or a mixed valence are.", "That is with the moments along c, and is only an estimate, since a magnet's band edges may be other states in the two methods.", "The remaining notes are on the crystal's structure and ground state.", "r²SCAN+rVV10 can choose the wrong magnetic order, or give one to a crystal that really has none."], "caution": "The crystal's structure or ground state is in some doubt; see the notes after the results.", "structure": {"cell": {"a": 4.405, "b": 19.767, "c": 13.873}, "sites": [["Ba", "4a", 0, 0.1243, 0], ["Ba", "4a", 0, 0.1328, 0.3787], ["Ga", "4a", 0, 0.4383, 0.2619], ["Ti", "4a", 0, 0.2089, 0.6699], ["Te", "4a", 0, 0.0535, 0.6516], ["Te", "4a", 0, 0.2964, 0.0412], ["Te", "4a", 0, 0.308, 0.3125], ["Te", "4a", 0, 0.3467, 0.6871], ["Te", "4a", 0, 0.5018, 0.4234]], "relaxed_in": "r²SCAN+rVV10", "starting_structure": "a calculated one from the Alexandria database"}, "values": {"band_gap_eV": 1.13, "gap_type": "direct", "least_direct_gap_eV": 1.13, "band_gap_with_spin_orbit_eV": 1.14}, "ground_state": {"method": "r²SCAN+rVV10", "program": "dft", "energy_above_hull_meV_per_atom": 36, "band_gap_eV": 0.39, "band_gap_with_spin_orbit_eV": 0.4, "magnetic_order": "antiferromagnetic", "kind_of_order_is_decided_in_this_method": false}, "notes_on_the_results": {"notes": ["The gap with spin–orbit coupling is HSE06's, plus the 0.01 eV that the coupling adds to the gap in r²SCAN+rVV10 on this structure.", "The remaining notes are on the crystal's structure and ground state.", "The magnetic order is undecided, since the lowest states are too close to rank with confidence."]}, "run_times": {"this_property": ["HSE06 single point with band energies (36 atoms, 4 k-points, bands at 9 k-points, spin-polarised): 2.7 min on 32 vCPUs (AMD EPYC)."]}}